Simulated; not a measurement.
{"formula": "Bi2S3", "space_group": "Pnma", "property": "the band gap in LAK, TASK, mTASK or HLE17, semilocal stand-ins for a hybrid", "method": {"name": "a meta-GGA made for gaps, starting from the crystal as relaxed in r²SCAN+rVV10", "program": "VASP 6.6.1", "settings": {"functional": "mTASK"}, "run_in": "mTASK", "in_general": "Each meta-GGA is self-consistent on the ground state's structure and magnetic order, without spin–orbit coupling. In our tests against measured gaps, mean errors for s–p semiconductors and wide-gap insulators were: TASK +0.1 and −0.5 eV, mTASK +0.4 and +0.5, LAK −0.2 and −2.4, HLE17 −0.3 and −1.7, and r²SCAN −0.6 and −2.5. All were low for oxides with empty d shells, and TASK averaged −0.7 in oxides and fluorides. VASP gives the levels, and our own scripts find the band edges. Any check in GPAW calls Libxc through a wrapper of our own for LAK and HLE17, and makes some of its PAW files afresh.", "caveats": ["With Tl, Pb or Bi, mTASK's gaps lay 1.0 eV over the measured ones on average in our six tests, partly for want of spin–orbit coupling."]}, "notes": ["With Tl, Pb or Bi, mTASK's gaps lay 1.0 eV over the measured ones on average in our six tests, partly for want of spin–orbit coupling."], "structure": {"cell": {"a": 11.361, "b": 3.987, "c": 11.076}, "sites": [["Bi", "4c", 0.0132, 0.25, 0.1742], ["Bi", "4c", 0.3393, 0.25, 0.9672], ["S", "4c", 0.0491, 0.25, 0.6286], ["S", "4c", 0.2141, 0.25, 0.3067], ["S", "4c", 0.3784, 0.25, 0.5573]], "relaxed_in": "r²SCAN+rVV10", "starting_structure": "a measured one from the Crystallography Open Database"}, "values": {"band_gap_in_mTASK_in_eV": 2.45, "excess_of_the_least_direct_gap_over_the_band_gap_in_mTASK_in_eV": 0.06}, "notes_on_the_results": {"notes": ["Band gap in mTASK, by VASP, on the structure that r²SCAN+rVV10 gave: 2.45 eV, indirect, from a point near k = (0.33, 0, 0) to Γ. At their nearest, the two edges' k-points lie 0.18 Å⁻¹ apart. The least direct gap is 2.51 eV, at a point near k = (0, 0, 0.18). Here k is in the reciprocal axes of the conventional cell.", "Band gap in r²SCAN+rVV10 itself, by our DFT code in the ground state: 1.60 eV, indirect, from a point near k = (0.33, 0, 0) to Γ."]}, "run_times": {"this_calculation": ["VASP, mTASK ground state and band-edge search (20 atoms, 20 k-points): 15 min on 16 vCPUs (AMD EPYC)."]}}